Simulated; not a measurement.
{"material": "AlN with Ca on 2.08% of the cation sites and O on 2.08% of the anion sites, stress-free", "wanted": "its permittivity, stiffness and piezoelectric constants", "series": ["AlN with 1 X on cation sites and 1 O on anion sites, in a cell of 48 formula units, stress-free: the element X changes", "Wurtzites with 1 Ca on cation sites and 1 O on anion sites, in a cell of 48 formula units, stress-free: the host changes", "AlN with n Ca on cation sites and n O on anion sites, in a cell of 48 formula units, stress-free: the number n changes"], "method": "Plane-wave PAW DFT in our DFT code, at 0 K, in a neutral periodic cell of 48 formula units, Al47CaN47O, with a smooth cutoff centred at 570 eV (510 in HSE06). Structures were searched with the learned potential PET-MAD, and relaxed on the forces of r²SCAN+rVV10. The cations are in one fixed quasi-random arrangement. Vacancies and guest anions are on the lowest sites that a search of the stress-free phase found. The cell's a and c are relaxed, and it keeps its hexagonal shape. Values in r²SCAN, PBEsol, LDA and HSE06 are each relaxed again in that functional, on its own lattice. Gaps are between the last filled and the first empty level on four k-points that include Γ, after a search for lower electronic states. Optical permittivities and Born charges are by perturbation theory, on k-points that our DFT code refines. The ions' harmonic response, the stiffness and the Berry phases are by finite differences on the k-point (¼, ¼, ¼), and in HSE06 on those four points.", "definitions": "Permittivities are relative and at fixed strain, stiffnesses are at fixed field, and piezoelectric constants are the proper ones. All are those of one domain, with no part from moving walls, hopping defects or a change of phase. Axis 3 is c, from a cation to the anion that it bonds along c, and the tensors are averaged about it. d33f = e33/C33 and e31f = e31 − e33·C13/C33 are a clamped film's, kt² = e33²/(e33² + ε₀·ε33·C33), and the sound speed is the longitudinal one at open circuit. The effective polar frequency is that at which one vibration with all the Born charges' strength would give the ions' part of the permittivity. The shifts are means along axis 3, for a field or a strain along it, and linearity is tested only there. Coordinations are Hoppe's effective ones.", "known_errors": ["Mean errors of r²SCAN+rVV10 against measurements at room temperature, with marks that were set beforehand: undoped wurtzites' stiffness, 5% on 15 values (mark 10%); undoped wurtzites' piezoelectric constants, 17% on 6 values (mark 20%); undoped wurtzites' static permittivity, 8% on 5 values (mark 15%); AlScN's stiffness, 5% on 14 values (mark 10%) and 8% on 6 changes with doping (mark 50%); AlScN's piezoelectric constants e, 10% on 11 values (mark 20%) and 22% on 2 changes with doping (mark 50%); AlScN's piezoelectric constants d, 13% on 7 values (mark 30%); d33 in wurtzite alloys other than AlScN, 57% on 4 values (mark 30%), which misses; their gain in d33, 37% on 6 changes with doping (mark 50%); AlN alloys' coupling, 36% on 7 values (mark 30%) and 65% on 2 changes with doping (mark 50%), which misses; AlN alloys' sound speed, 6% on 5 values (mark 7%) and 20% on 3 changes with doping (mark 50%); AlN alloys' static permittivity, 19% on 8 values (mark 20%); wurtzites' optical permittivity, 12% on 11 values (mark 10%) and 37% on 5 changes with doping (mark 50%), which misses.", "For AlN and its alloys alone, the sizes were off by these amounts: static permittivity −35 to +15% (9 values); constants e −13 to +24% (14 values); constants d −22 to +28% (9 values); coupling −4 to +94% (7 values); stiffness −16 to +14% (19 values); optical permittivity −6 to −3% (3 values).", "Most alloys' measured values are films' or resonators', and laboratories differ by up to about half, so that error may not all be the method's. Strained films, GaN's piezoelectric constants and hosts other than AlN, GaN and ZnO weren't checked against measurements.", "Against denser k-meshes, in three alloys, the semilocal permittivities, stiffnesses and e33 moved by 0.2% at most, and the shears' e by under 2%.", "In 8 polar cells VASP, along our DFT code's patterns of shifts, differed on average by 12.6% in the ions' part of ε33, 1.2% in e33 and 0.3% in C33.", "In 12 nitride alloys, the standard deviation between two or three quasi-random arrangements was 0 to 8% in e33, 1 to 12% in d33f and 0 to 5% in ε33."], "phases": {"wurtzite": {"static_permittivity_33": {"r²SCAN+rVV10": 9.32, "r²SCAN": 9.35, "PBEsol": 9.99, "LDA": 9.72, "HSE06": 9.32}, "static_permittivity_11": {"r²SCAN+rVV10": 7.81, "r²SCAN": 7.83, "PBEsol": 8.32, "LDA": 8.12, "HSE06": 7.78}, "optical_permittivity_33": {"r²SCAN+rVV10": 4.38, "r²SCAN": 4.37, "PBEsol": 4.77, "LDA": 4.68, "HSE06": 4.3}, "optical_permittivity_11": {"r²SCAN+rVV10": 4.2, "r²SCAN": 4.18, "PBEsol": 4.55, "LDA": 4.46, "HSE06": 4.13}, "e33_C_per_m2": {"r²SCAN+rVV10": 1.55, "r²SCAN": 1.5, "PBEsol": 1.63, "LDA": 1.69, "HSE06": 1.57}, "e31_C_per_m2": {"r²SCAN+rVV10": -0.61, "r²SCAN": -0.59, "PBEsol": -0.65, "LDA": -0.67, "HSE06": -0.61}, "e15_C_per_m2": {"r²SCAN+rVV10": -0.33, "r²SCAN": -0.31, "PBEsol": -0.35, "LDA": -0.37, "HSE06": -0.33}, "d33_pm_per_V": {"r²SCAN+rVV10": 5.6, "r²SCAN": 5.4, "PBEsol": 6.6, "LDA": 6.5, "HSE06": 5.8}, "d31_pm_per_V": {"r²SCAN+rVV10": -2.3, "r²SCAN": -2.2, "PBEsol": -2.7, "LDA": -2.7, "HSE06": -2.3}, "d15_pm_per_V": {"r²SCAN+rVV10": -2.8, "r²SCAN": -2.6, "PBEsol": -3.3, "LDA": -3.3, "HSE06": -2.8}, "d33f_pm_per_V": {"r²SCAN+rVV10": 4.23, "r²SCAN": 4.11, "PBEsol": 4.84, "LDA": 4.79, "HSE06": 4.33}, "e31f_C_per_m2": {"r²SCAN+rVV10": -1.07, "r²SCAN": -1.02, "PBEsol": -1.17, "LDA": -1.22, "HSE06": -1.09}, "thickness_coupling_kt2_percent": {"r²SCAN+rVV10": 7.4, "r²SCAN": 7.0, "PBEsol": 8.2, "LDA": 8.6, "HSE06": 7.6}, "C33_GPa": {"r²SCAN+rVV10": 366, "r²SCAN": 366, "PBEsol": 336, "LDA": 352, "HSE06": 363}, "C11_GPa": {"r²SCAN+rVV10": 393, "r²SCAN": 392, "PBEsol": 365, "LDA": 382, "HSE06": 392}, "C12_GPa": {"r²SCAN+rVV10": 141, "r²SCAN": 138, "PBEsol": 136, "LDA": 144, "HSE06": 141}, "C13_GPa": {"r²SCAN+rVV10": 109, "r²SCAN": 106, "PBEsol": 108, "LDA": 114, "HSE06": 111}, "C44_GPa": {"r²SCAN+rVV10": 118, "r²SCAN": 118, "PBEsol": 107, "LDA": 111, "HSE06": 118}, "sound_speed_along_c_km_per_s": {"r²SCAN+rVV10": 10.99, "r²SCAN": 10.98, "PBEsol": 10.62, "LDA": 10.76, "HSE06": 10.95}, "gap_eV": {"r²SCAN+rVV10": 4.45, "r²SCAN": 4.46, "PBEsol": 3.73, "LDA": 4.01, "HSE06": 5.26}, "lattice_constants_A": {"r²SCAN+rVV10": [3.117, 4.981], "r²SCAN": [3.12, 4.988], "PBEsol": [3.126, 4.99], "LDA": [3.101, 4.952], "HSE06": [3.118, 4.977]}, "what_explains_them_in_r²SCAN+rVV10": {"c_over_a": 1.598, "mean_u": 0.3825, "least_and_most_buckling_of_a_column_A": [0.38, 0.62], "volume_per_cation_site_A3": 20.96, "density_g_per_cm3": 3.273, "by_element": {"Al": {"coordination": 4.0, "bond_A": 1.89, "bader_charge_e": 2.5, "born_charge_11_33_e": [2.53, 2.68], "shift_against_N_pm_per_MV_per_cm": 0.21, "shift_against_N_pm_per_percent_of_strain": 0.94}, "Ca": {"coordination": 4.0, "bond_A": 2.199, "bader_charge_e": 1.43, "born_charge_11_33_e": [2.22, 2.33], "shift_against_N_pm_per_MV_per_cm": 0.26, "shift_against_N_pm_per_percent_of_strain": 2.66}, "N": {"coordination": 4.0, "bond_A": 1.891, "bader_charge_e": -2.49, "born_charge_11_33_e": [-2.53, -2.68]}, "O": {"coordination": 3.5, "bond_A": 1.898, "bader_charge_e": -1.74, "born_charge_11_33_e": [-2.18, -2.45], "shift_against_N_pm_per_MV_per_cm": 0.0, "shift_against_N_pm_per_percent_of_strain": 0.31}}, "largest_shear_stress_that_the_held_shape_leaves_GPa": 0.4, "vacancies'_and_guest_anions'_sites": [{"what": "O", "bonded_sites": ["Al", "Al", "Al", "Ca"], "nearest_dopant_A": 1.9}], "effective_polar_frequency_11_33_per_cm": [670, 607], "ions'_part_of_the_permittivity_33": {"linear": 4.94, "between fields of ±1 MV/cm": 4.93}, "with_the_ions_clamped": {"e33_C_per_m2": -0.42, "C33_GPa": 460}, "ions'_part_of_e33_C_per_m2": {"linear": 1.97, "between strains of ±0.5%": 1.98}}}}, "changes": {"from": "AlN, stress-free", "the wurtzite phase's static permittivity along c": {"r²SCAN+rVV10": 0.17, "r²SCAN": 0.18, "PBEsol": 0.2, "LDA": 0.19, "HSE06": 0.17, "methods_agree_on_the_sign": "yes"}, "the wurtzite phase's e33, in C/m²": {"r²SCAN+rVV10": 0.04, "r²SCAN": 0.04, "PBEsol": 0.04, "LDA": 0.05, "HSE06": 0.04, "methods_agree_on_the_sign": "yes"}, "the wurtzite phase's d33 with its plane clamped, in pm/V": {"r²SCAN+rVV10": 0.31, "r²SCAN": 0.3, "PBEsol": 0.36, "LDA": 0.36, "HSE06": 0.31, "methods_agree_on_the_sign": "yes"}, "the wurtzite phase's thickness coupling kt², in %": {"r²SCAN+rVV10": 0.6, "r²SCAN": 0.6, "PBEsol": 0.6, "LDA": 0.7, "HSE06": 0.5, "methods_agree_on_the_sign": "yes"}, "the wurtzite phase's C33, in GPa": {"r²SCAN+rVV10": -18, "r²SCAN": -18, "PBEsol": -18, "LDA": -19, "HSE06": -18, "methods_agree_on_the_sign": "yes"}}, "r²SCAN+rVV10_structure_of_the_wurtzite_phase": {"cell_A": [[9.351, 0.0, 0.0], [0.0, 10.797, 0.0], [0.0, 0.0, 9.963]], "fractional_positions": {"Al": "0.9980 0.0008 0.0009; 0.1659 0.2515 0.0003; 0.0006 0.1674 0.2497; 0.1660 0.4176 0.2504; 0.9924 0.9998 0.5004; 0.1683 0.2565 0.4999; 0.0019 0.1669 0.7493; 0.1672 0.4177 0.7500; 0.9997 0.4997 0.9995; 0.1662 0.7474 0.0010; 0.9977 0.6651 0.2498; 0.1613 0.9137 0.2392; 0.9974 0.4995 0.5008; 0.1608 0.7421 0.4998; 0.9992 0.6669 0.7501; 0.1676 0.9168 0.7589; 0.3343 0.0006 0.0000; 0.5020 0.2516 0.0003; 0.3338 0.1730 0.2481; 0.5012 0.4173 0.2505; 0.5010 0.2554 0.4995; 0.3344 0.1677 0.7557; 0.5004 0.4174 0.7498; 0.3337 0.5000 0.0000; 0.5007 0.7484 0.0002; 0.3341 0.6661 0.2499; 0.5051 0.9138 0.2482; 0.3339 0.5012 0.4993; 0.5055 0.7477 0.4998; 0.3340 0.6676 0.7491; 0.5011 0.9166 0.7557; 0.6681 0.0009 0.0000; 0.8337 0.2497 0.9999; 0.6668 0.1668 0.2504; 0.8334 0.4159 0.2496; 0.6683 0.9984 0.4999; 0.8342 0.2486 0.4999; 0.6669 0.1668 0.7493; 0.8339 0.4159 0.7504; 0.6674 0.4999 0.9997; 0.8332 0.7503 0.9999; 0.6669 0.6656 0.2504; 0.8314 0.9168 0.2506; 0.6695 0.4991 0.5008; 0.8315 0.7497 0.4998; 0.6673 0.6663 0.7502; 0.8337 0.9165 0.7498", "Ca": "0.3284 0.9988 0.4934", "N": "0.9976 0.0008 0.1912; 0.1641 0.2520 0.1893; 0.0038 0.1646 0.4415; 0.1641 0.4224 0.4411; 0.0032 0.9988 0.6896; 0.1679 0.2510 0.6917; 0.0004 0.1663 0.9401; 0.1667 0.4177 0.9405; 0.9992 0.4999 0.1901; 0.1657 0.7469 0.1914; 0.9959 0.6643 0.4406; 0.9998 0.5005 0.6915; 0.1661 0.7522 0.6892; 0.9996 0.6665 0.9406; 0.1644 0.9151 0.9493; 0.3317 0.9996 0.1992; 0.5032 0.2518 0.1893; 0.3341 0.1928 0.4320; 0.5028 0.4219 0.4412; 0.3335 0.0001 0.7177; 0.5004 0.2509 0.6916; 0.3339 0.1694 0.9471; 0.5004 0.4179 0.9404; 0.3335 0.4997 0.1913; 0.5001 0.7469 0.1893; 0.3322 0.6700 0.4413; 0.5235 0.9041 0.4322; 0.3336 0.5011 0.6903; 0.5010 0.7502 0.6918; 0.3329 0.6667 0.9401; 0.5025 0.9154 0.9471; 0.6684 0.0015 0.1891; 0.8340 0.2496 0.1911; 0.6670 0.1666 0.4417; 0.8342 0.4141 0.4407; 0.6673 0.9999 0.6918; 0.8348 0.2493 0.6905; 0.6674 0.1671 0.9400; 0.8338 0.4160 0.9409; 0.6678 0.4997 0.1902; 0.8329 0.7505 0.1909; 0.6698 0.6626 0.4409; 0.8342 0.9161 0.4411; 0.6681 0.4997 0.6916; 0.8334 0.7502 0.6907; 0.6677 0.6663 0.9406; 0.8340 0.9167 0.9401", "O": "0.1354 0.8998 0.4274"}}, "run_times": ["one phase's search with PET-MAD, and its r²SCAN+rVV10 relaxations in our DFT code, 2 runs (96 atoms): 296 to 441 s each on 8 vCPUs (Intel Xeon).", "r²SCAN+rVV10 relaxations and responses to fields and strains, for 1 phase, in our DFT code (96 atoms): 3,742 s on 8 vCPUs (Intel Xeon).", "the phases relaxed again in r²SCAN, in our DFT code, with steps from PET-MAD (96 atoms): 69 s on 8 vCPUs (Intel Xeon).", "r²SCAN relaxations and responses to fields and strains, for 1 phase, in our DFT code (96 atoms): 1,126 s on 8 vCPUs (Intel Xeon).", "the phases relaxed again in PBEsol, in our DFT code, with steps from PET-MAD (96 atoms): 46 s on 8 vCPUs (AMD EPYC).", "PBEsol relaxations and responses to fields and strains, for 1 phase, in our DFT code (96 atoms): 763 s on 8 vCPUs (Intel Xeon).", "the phases relaxed again in LDA, in our DFT code, with steps from PET-MAD (96 atoms): 39 s on 8 vCPUs (Intel Xeon).", "LDA relaxations and responses to fields and strains, for 1 phase, in our DFT code (96 atoms): 375 s on 8 vCPUs (AMD EPYC).", "HSE06 relaxations and responses to fields and strains, for 1 phase, in our DFT code (96 atoms): 3,820 s on 16 vCPUs (AMD EPYC)."]}